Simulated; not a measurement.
{"formula": "Hf4FeCu3", "space_group": "Pmmm", "property": "magnetic ground state among collinear orders", "method": {"name": "r²SCAN", "program": "dft", "known_error": "On metals of V to Ni other than oxides and halides in our tests, it told rightly whether a magnet has a net moment or is an antiferromagnet in 82 of 96, made strong magnets' net moments 14% too large on average, and gave moments to 13 of 22 that have no magnetic order. Its competing phases and elements may have used any of our builds. Put on one zero, their energies agreed within 0.13 meV per atom in nine of ten, but about one magnetic run in fifty ended in another state."}, "notes": ["The moments are spins alone, and a site's is that within a sphere whose radius is about 0.4 of its atom's shortest bond.", "A label such as Hf1 counts that element's sites, in the structure's order.", "The values with spin–orbit coupling rest on a further run, with no atom moved and the spins started along c. All the others leave it out.", "The polarisation is averaged over about 0.1 eV.", "Moments that are too large can reverse the polarisation's sign, as they do in iron.", "r²SCAN puts the magnetic metals Cr, Fe and Co too low in energy beside many of their compounds, so one that has been made can seem unstable, most of all where that element is among its competing phases.", "In our tests r²SCAN made most magnetic metals' net moments too large, a few by over half. A weak moment can be several times too large, and even a large one may not be real."], "caution": "Some of these results are doubtful; see the notes after them.", "structure": {"cell": {"a": 3.211, "b": 4.546, "c": 9.051}, "sites": [["Hf", "1a", 0, 0, 0], ["Hf", "1c", 0, 0, 0.5], ["Hf", "2r", 0, 0.5, 0.2416], ["Fe", "1f", 0.5, 0.5, 0], ["Cu", "1h", 0.5, 0.5, 0.5], ["Cu", "2s", 0.5, 0, 0.2508]], "relaxed_in": "r²SCAN", "starting_structure": "a calculated one from the Alexandria database"}, "values": {"magnetic_order": "ferrimagnetic", "kind_of_order_is_decided_in_this_method": true, "net_moment_μB_per_formula_unit": 0.8, "magnetisation_T": 0.07, "site_moments_μB": {"Hf1": 0.32, "Hf2": 0.25, "Hf3": 0.28, "Fe": -1.65, "Cu1": 0.08, "Cu2": 0.08}, "spin_polarisation_at_fermi_level_percent": 32, "with_spin_orbit": {"sizes_of_spin_moments_μB": {"Hf": 0.28, "Fe": 1.63}, "net_spin_moment_μB_per_formula_unit": 0.85}, "without_it_on_the_same_k_points": {"sizes_of_spin_moments_μB": {"Hf": 0.29, "Fe": 1.62}, "net_spin_moment_μB_per_formula_unit": 0.91}, "list_of_orders": [{"order": "parallel spins on Fe", "energy_meV_per_magnetic_atom": 0}, {"order": "spins opposed in none of the Fe–Fe pairs at 3.21 Å, none at 4.55 Å and half at 9.05 Å", "energy_meV_per_magnetic_atom": 13.5}, {"order": "spins opposed in none of the Fe–Fe pairs at 3.21 Å, none at 4.55 Å and all at 9.05 Å", "energy_meV_per_magnetic_atom": 17.3}, {"order": "spins opposed in none of the Fe–Fe pairs at 3.21 Å, all at 4.55 Å and all at 9.05 Å", "energy_meV_per_magnetic_atom": 62}, {"order": "spins opposed in all of the Fe–Fe pairs at 3.21 Å, none at 4.55 Å and none at 9.05 Å (1.1 μB on Fe)", "energy_meV_per_magnetic_atom": 181}]}, "ground_state": {"method": "r²SCAN", "program": "dft", "energy_above_hull_meV_per_atom": 70}, "notes_on_the_results": {"notes": ["By their coarse meshes of k-points, the list's energies can be several meV off.", "The largest moments, on Fe, are outweighed by an opposed spin that is spread over the other atoms and between them.", "This is the lowest state found from 17 collinear starts. The list's distances and energies, per Fe, are from rougher runs with fewer k-points, on the structure relaxed from parallel spins. With the two compared states relaxed and with the full k-points, the best other state of short period whose large spins aren't parallel (spins opposed in none of the pairs at 3.21 Å, none at 4.55 Å and all at 9.05 Å) lies 28 meV per Fe higher. An order that turns over less often, as with two layers up and two down, or unevenly, as with one spin in four, lies closer to parallel spins, at +13.5 meV per Fe with the full k-points, but isn't counted as the best other state. The list leaves out further states, from +85 up."]}}